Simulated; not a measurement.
{"material": "amorphous SiO₂/largely crystalline HfO₂ with an oxide layer of 75% Dy and 25% Ti", "family": "dipole layers between amorphous silica and largely crystalline hafnia", "design": {"dopant": "Dy", "codopant": "Ti", "share": 25}, "added_cations_1e14_per_cm2": {"Dy": 5.44, "Ti": 1.81}, "method": "Learned potentials made this structure. NEP89 quenched the two films, and PET-MAD relaxed them, and then, with every mass set to 25 u, melted the middle of the stack at 5000 K, held it at 3200 K for 4.5 ps, cooled it to 1400 K in 9 ps and then to 100 K, and relaxed it. r²SCAN in our DFT code at 500 eV (PAW, Γ point, dipole correction) then relaxed it for up to 12 steps, towards 0.12 eV/Å. Atoms tagged 0 stayed where the potentials put them, and those tagged 2 moved as one body. The undoped stacks' and crystalline oxides' values were calculated beforehand in our DFT code, with the same PAW files. A threshold shift is the vacuum step of a blank, which is the same stack with a layer of HfO₂, less this stack's. The learned potential is poor for open 4f shells, so it melted Y in place of Dy, and only the DFT relaxation tells the two apart. There Dy is trivalent, with its 4f electrons held in the core, so their levels are left out of the gap.", "check_against_measurements": "This method missed its check: for six elements, differences between mean shifts were 0.32 V off, where 0.25 was allowed and predicting no change gives 0.44. That supports a large change's direction, and not its size. The other quantities are unchecked. Measured with Dy alone, in other stacks: about −0.25 V from a 1 nm cap, of which an unknown share reached the interface (Van Elshocht et al., Journal of Vacuum Science and Technology B 27, 209, 2009). Measured with Ti alone, in other stacks: about +0.25 V for 1 nm of its oxide (Maeng et al., Applied Physics Letters 96, 082905, 2010).", "limits": "There is no silicon channel, gate metal or fixed charge, and the layer was put at the interface by hand. The potentials have no explicit long-range electrostatics. PET-MAD's energies favour large dipoles more than r²SCAN's do, so it probably exaggerates differences between layers. The slab's free faces can set its gap. The melt's height is fixed by an assumed volume for each oxide, which the added thickness mostly repeats.", "note": "This is one small glass. Its step scatters from glass to glass by 0.6 to 1.2 V, depending on the layer, so only the mean of many is a prediction. A state's shares are as our DFT code divides it among the atoms, and another division would give other shares.", "caution": "Some of these results are doubtful; see the notes after them.", "zero_of_the_shifts": "The blank only adds HfO₂ to HfO₂, which should shift nothing, yet its vacuum step lies 0.26 ± 0.05 V from that of the stack with no layer, for an unknown cause. So the zero of these shifts is unsure by about that much, and those from the blank were mostly more negative than the measured ones. This layer's mean shift is negative from the blank and positive from the stack with no layer, so the calculation doesn't show which way it moves a threshold.", "threshold_shift_of_all_cells_V": {"mean": -0.188, "standard_error": 0.069, "cells": 127, "mean_from_the_stack_with_no_layer": 0.077}, "r2SCAN": {"vacuum_step_hafnia_less_silica_eV": -1.506, "slab_gap_eV": 3.523, "highest_filled_state_shares": {"O": 0.95, "Si": 0.01, "Hf": 0.03, "Dy": 0.01, "Ti": 0.0}, "lowest_empty_state_shares": {"O": 0.21, "Si": 0.02, "Hf": 0.0, "Dy": 0.01, "Ti": 0.75}, "threshold_shift_V": -0.113, "largest_force_left_eV_per_angstrom": 0.119, "dopants": {"Dy": {"effective_coordination_number": 5.25, "oxygen_bond_angstrom": 2.26, "share_of_its_oxygens_on_Si": 0.42, "share_of_its_oxygens_on_Hf": 0.54}, "Ti": {"effective_coordination_number": 4.35, "oxygen_bond_angstrom": 1.873, "share_of_its_oxygens_on_Si": 0.7, "share_of_its_oxygens_on_Hf": 0.0}}, "Si_O_Si_bridges": 41, "oxygens_on_one_Si": 14, "O_O_bonds": 0}, "structure_from_the_learned_potentials": {"cell_angstrom": [10.5, 10.5, 30.0], "elements": "O O O O O O Si Si O Si Si O Si Si O O O Si O O O O O Si O Si O O O O O O Si O O Si Si Si O Si O O O O Si O O O Si O O Si Si Si O Si O O O Si O Si O O O Si O O O Si O O O Hf O Hf O O Hf O O O O O Hf Hf O O O O O O Hf O Hf O O O O Hf O O O O O O Hf Hf Hf Hf O O Hf O O O Hf Hf O O O Hf O O O Hf Hf Hf O Hf O O O Hf Hf O O Hf O O O O O Hf O O O Dy O O O O O Ti Dy Dy O O O Dy Dy O Dy Ti O", "tags": "010010110101110000001111100001100101110110010101000011100010001111111111211221122212122212112112111122211112121122222122212122222121121112112111111111111111111111111", "positions_angstrom": [[6.141, 8.973, 7.79], [7.545, 4.67, 13.293], [9.391, 1.949, 9.55], [10.166, 5.298, 6.744], [1.094, 7.8, 10.328], [6.963, 2.756, 8.903], [8.345, 3.183, 9.663], [9.194, 0.899, 13.008], [1.742, 6.793, 5.972], [4.417, 9.474, 11.166], [8.683, 5.002, 7.35], [8.776, 0.327, 11.577], [6.869, 3.61, 12.24], [4.28, 1.923, 12.469], [5.403, 3.307, 6.945], [3.148, 7.397, 8.149], [1.824, 9.548, 8.473], [3.17, 6.574, 6.744], [3.683, 3.306, 8.923], [4.172, 9.455, 9.54], [5.833, 6.93, 10.81], [5.859, 0.944, 15.468], [8.076, 1.907, 13.677], [2.984, 3.869, 10.339], [3.314, 8.425, 11.741], [0.199, 6.823, 6.494], [8.494, 9.266, 7.066], [4.538, 7.1, 6.016], [6.724, 8.22, 5.495], [1.403, 4.162, 10.655], [9.835, 5.313, 11.965], [7.877, 6.436, 7.129], [0.592, 8.653, 9.06], [1.741, 6.308, 12.344], [10.077, 9.801, 9.544], [9.034, 0.415, 10.0], [1.774, 7.857, 11.81], [6.409, 7.643, 12.145], [7.638, 0.006, 9.304], [5.368, 6.656, 14.969], [5.947, 9.15, 11.722], [3.407, 5.007, 6.996], [8.854, 4.558, 8.924], [0.92, 8.75, 12.805], [5.357, 8.448, 6.433], [6.593, 7.046, 15.996], [4.016, 9.436, 6.775], [1.21, 4.023, 13.372], [8.147, 7.855, 6.284], [7.968, 3.675, 6.665], [6.979, 1.038, 6.957], [7.304, 10.127, 7.778], [0.926, 4.927, 12.044], [5.19, 5.551, 10.402], [7.964, 7.17, 12.391], [4.506, 4.257, 7.912], [0.11, 7.644, 7.896], [5.345, 5.358, 8.825], [6.687, 3.864, 16.926], [3.329, 9.028, 8.224], [9.567, 7.525, 5.516], [6.842, 2.643, 7.293], [5.929, 4.416, 11.224], [1.57, 0.419, 14.98], [4.235, 0.446, 11.844], [8.787, 0.017, 17.219], [3.443, 2.799, 11.431], [3.496, 2.092, 13.892], [3.613, 5.339, 10.649], [8.713, 5.834, 13.017], [0.165, 1.516, 12.968], [8.961, 10.184, 14.126], [10.24, 3.593, 24.503], [3.294, 9.283, 19.255], [4.942, 4.982, 18.91], [10.239, 10.284, 22.978], [4.989, 9.165, 22.69], [8.23, 5.597, 18.661], [4.92, 6.582, 20.275], [4.988, 6.443, 22.491], [4.99, 3.914, 22.681], [6.737, 3.594, 24.501], [1.322, 2.778, 18.583], [8.489, 9.169, 22.685], [5.075, 1.141, 20.402], [6.739, 5.032, 22.971], [10.241, 6.4, 24.443], [10.237, 1.15, 24.455], [6.758, 5.202, 20.83], [1.488, 9.164, 22.686], [7.594, 9.7, 16.502], [3.148, 5.283, 20.778], [1.488, 7.691, 24.075], [3.416, 2.526, 20.101], [3.1, 4.084, 18.629], [8.49, 3.919, 22.689], [9.981, 7.786, 20.177], [3.252, 0.071, 20.899], [8.705, 1.433, 16.447], [2.749, 7.319, 16.944], [4.997, 1.193, 22.494], [8.489, 6.446, 22.488], [3.236, 8.84, 24.505], [6.83, 0.164, 20.93], [1.62, 0.166, 18.982], [8.541, 2.926, 18.914], [6.802, 4.085, 18.937], [1.489, 2.445, 24.08], [8.262, 6.662, 20.412], [4.988, 7.693, 24.078], [10.024, 4.634, 16.989], [10.22, 9.736, 17.098], [10.241, 5.03, 22.972], [3.24, 6.397, 24.447], [1.493, 6.441, 22.489], [10.237, 8.841, 24.502], [3.239, 10.278, 22.977], [10.494, 9.4, 19.18], [6.738, 6.4, 24.446], [6.739, 8.842, 24.504], [8.49, 1.198, 22.494], [1.575, 1.626, 20.423], [1.491, 3.912, 22.685], [6.49, 2.512, 20.139], [3.24, 3.591, 24.502], [3.24, 5.03, 22.972], [8.488, 7.696, 24.073], [4.99, 2.446, 24.076], [3.242, 1.149, 24.446], [8.452, 1.46, 20.386], [1.485, 1.192, 22.497], [6.632, 7.691, 20.154], [3.263, 7.812, 20.691], [6.739, 10.284, 22.979], [10.229, 4.076, 18.99], [10.276, 0.031, 20.837], [10.294, 2.561, 20.603], [8.489, 2.446, 24.08], [4.981, 10.383, 18.838], [8.688, 0.056, 18.844], [6.743, 1.151, 24.454], [10.174, 5.293, 20.77], [8.07, 3.162, 11.257], [1.504, 6.605, 20.4], [5.635, 7.266, 13.49], [1.396, 2.857, 15.653], [5.765, 2.544, 12.844], [0.371, 9.117, 14.763], [3.169, 9.538, 17.12], [9.371, 6.02, 14.491], [4.404, 7.655, 18.433], [1.202, 7.316, 15.751], [5.057, 5.103, 14.867], [7.586, 0.803, 15.111], [5.008, 3.105, 15.594], [2.127, 1.163, 16.982], [4.204, 7.651, 15.582], [1.434, 5.324, 18.908], [1.596, 8.04, 18.745], [5.472, 9.106, 16.914], [0.959, 5.059, 15.43], [2.833, 5.322, 16.839], [8.09, 5.417, 16.293], [1.558, 2.072, 14.072], [3.755, 2.655, 17.292]]}, "structure_after_r2SCAN": {"cell_angstrom": [10.5, 10.5, 30.0], "elements": "O O O O O O Si Si O Si Si O Si Si O O O Si O O O O O Si O Si O O O O O O Si O O Si Si Si O Si O O O O Si O O O Si O O Si Si Si O Si O O O Si O Si O O O Si O O O Si O O O Hf O Hf O O Hf O O O O O Hf Hf O O O O O O Hf O Hf O O O O Hf O O O O O O Hf Hf Hf Hf O O Hf O O O Hf Hf O O O Hf O O O Hf Hf Hf O Hf O O O Hf Hf O O Hf O O O O O Hf O O O Dy O O O O O Ti Dy Dy O O O Dy Dy O Dy Ti O", "tags": "010010110101110000001111100001100101110110010101000011100010001111111111211221122212122212112112111122211112121122222122212122222121121112112111111111111111111111111", "positions_angstrom": [[6.141, 8.973, 7.79], [7.507, 4.649, 13.291], [9.391, 1.949, 9.55], [10.166, 5.298, 6.744], [1.084, 7.792, 10.324], [6.963, 2.756, 8.903], [8.341, 3.181, 9.663], [9.13, 0.864, 13.014], [1.742, 6.793, 5.972], [4.386, 9.476, 11.169], [8.683, 5.002, 7.35], [8.738, 0.318, 11.568], [6.822, 3.605, 12.23], [4.228, 1.924, 12.462], [5.403, 3.307, 6.945], [3.148, 7.397, 8.149], [1.824, 9.548, 8.473], [3.17, 6.574, 6.744], [3.683, 3.306, 8.923], [4.172, 9.455, 9.54], [5.807, 6.938, 10.806], [5.766, 0.938, 15.451], [8.012, 1.873, 13.68], [2.958, 3.879, 10.324], [3.289, 8.418, 11.736], [0.199, 6.823, 6.494], [8.494, 9.266, 7.066], [4.538, 7.1, 6.016], [6.724, 8.22, 5.495], [1.373, 4.168, 10.648], [9.798, 5.32, 11.963], [7.877, 6.436, 7.129], [0.592, 8.653, 9.06], [1.713, 6.297, 12.339], [10.077, 9.801, 9.544], [9.032, 0.413, 9.998], [1.752, 7.847, 11.807], [6.361, 7.638, 12.154], [7.638, 0.006, 9.304], [5.281, 6.638, 14.957], [5.904, 9.152, 11.755], [3.407, 5.007, 6.996], [8.854, 4.558, 8.924], [0.909, 8.736, 12.816], [5.357, 8.448, 6.433], [6.493, 7.027, 15.998], [4.016, 9.436, 6.775], [1.154, 4.009, 13.361], [8.147, 7.855, 6.284], [7.968, 3.675, 6.665], [6.979, 1.038, 6.957], [7.304, 10.127, 7.778], [0.89, 4.923, 12.039], [5.163, 5.558, 10.396], [7.911, 7.156, 12.413], [4.506, 4.257, 7.912], [0.11, 7.644, 7.896], [5.345, 5.358, 8.825], [6.578, 3.83, 16.901], [3.329, 9.028, 8.224], [9.567, 7.525, 5.516], [6.842, 2.643, 7.293], [5.886, 4.425, 11.231], [1.507, 0.408, 14.996], [4.182, 0.451, 11.829], [8.663, -0.035, 17.204], [3.41, 2.822, 11.431], [3.44, 2.072, 13.885], [3.584, 5.352, 10.626], [8.665, 5.82, 13.018], [0.097, 1.489, 12.996], [8.888, 10.143, 14.114], [10.108, 3.587, 24.485], [3.172, 9.258, 19.241], [4.815, 4.958, 18.897], [10.106, 10.278, 22.959], [4.856, 9.16, 22.672], [8.102, 5.584, 18.616], [4.798, 6.558, 20.258], [4.855, 6.438, 22.473], [4.857, 3.908, 22.663], [6.604, 3.588, 24.482], [1.209, 2.744, 18.56], [8.356, 9.163, 22.667], [4.942, 1.118, 20.384], [6.606, 5.026, 22.953], [10.108, 6.394, 24.425], [10.104, 1.144, 24.436], [6.643, 5.175, 20.807], [1.355, 9.158, 22.668], [7.461, 9.675, 16.487], [3.024, 5.267, 20.764], [1.355, 7.686, 24.056], [3.282, 2.495, 20.09], [2.98, 4.06, 18.627], [8.357, 3.913, 22.67], [9.85, 7.765, 20.145], [3.121, 0.043, 20.878], [8.627, 1.38, 16.431], [2.632, 7.284, 16.931], [4.864, 1.187, 22.475], [8.356, 6.44, 22.47], [3.103, 8.834, 24.487], [6.696, 0.155, 20.907], [1.501, 0.136, 18.948], [8.415, 2.918, 18.913], [6.682, 4.069, 18.908], [1.356, 2.439, 24.061], [8.14, 6.636, 20.387], [4.855, 7.687, 24.059], [9.919, 4.596, 16.971], [10.077, 9.654, 17.082], [10.108, 5.024, 22.953], [3.106, 6.391, 24.428], [1.36, 6.435, 22.47], [10.104, 8.835, 24.484], [3.106, 10.272, 22.958], [10.378, 9.377, 19.154], [6.605, 6.394, 24.428], [6.606, 8.836, 24.485], [8.357, 1.192, 22.476], [1.434, 1.588, 20.404], [1.358, 3.906, 22.666], [6.346, 2.484, 20.082], [3.107, 3.585, 24.484], [3.107, 5.024, 22.954], [8.355, 7.69, 24.055], [4.858, 2.44, 24.058], [3.108, 1.143, 24.428], [8.31, 1.445, 20.364], [1.352, 1.186, 22.478], [6.507, 7.665, 20.148], [3.135, 7.793, 20.678], [6.606, 10.278, 22.96], [10.117, 4.046, 18.966], [10.166, 0.011, 20.813], [10.169, 2.542, 20.582], [8.356, 2.44, 24.062], [4.844, 10.364, 18.806], [8.579, 0.048, 18.826], [6.61, 1.145, 24.436], [10.039, 5.276, 20.748], [8.027, 3.159, 11.251], [1.369, 6.583, 20.383], [5.566, 7.244, 13.482], [1.338, 2.845, 15.653], [5.716, 2.537, 12.833], [0.309, 9.116, 14.759], [3.05, 9.498, 17.102], [9.308, 5.994, 14.499], [4.29, 7.624, 18.422], [1.099, 7.298, 15.731], [4.971, 5.086, 14.848], [7.485, 0.772, 15.092], [4.91, 3.085, 15.583], [2.075, 1.148, 16.983], [4.101, 7.612, 15.578], [1.318, 5.298, 18.904], [1.48, 8.008, 18.73], [5.339, 9.057, 16.918], [0.848, 5.041, 15.419], [2.703, 5.293, 16.827], [7.985, 5.384, 16.272], [1.498, 2.055, 14.08], [3.676, 2.64, 17.291]]}, "notes_on_the_results": {"known_limit": "Where our DFT code holds a lanthanide's 4f shell in the core, it uses pslibrary's PAW files with an added f projector. That projector was set by agreement with VASP, so a repeat in VASP isn't wholly independent. "}, "run_times": ["melt and quench of 2 cells with the learned potential PET-MAD, 64 runs (165 atoms): 1,990 to 5,839 s each on 4 vCPUs (AMD EPYC, Intel Xeon).", "r²SCAN relaxation in our DFT code, 128 runs (165 atoms): 114 to 1,464 s each on 16 vCPUs (AMD EPYC, Intel Xeon).", "HSE06 single point in our DFT code, 4 runs (165 atoms): 517 to 882 s each on 16 vCPUs (AMD EPYC)."]}